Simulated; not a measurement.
{"material": "amorphous SiO₂/largely crystalline HfO₂ with an oxide layer of 75% Lu and 25% Nb", "family": "dipole layers between amorphous silica and largely crystalline hafnia", "design": {"dopant": "Lu", "codopant": "Nb", "share": 25}, "added_cations_1e14_per_cm2": {"Lu": 5.44, "Nb": 1.81}, "method": "Learned potentials made this structure. NEP89 quenched the two films, and PET-MAD relaxed them, and then, with every mass set to 25 u, melted the middle of the stack at 5000 K, held it at 3200 K for 4.5 ps, cooled it to 1400 K in 9 ps and then to 100 K, and relaxed it. r²SCAN at 500 eV (PAW, Γ point, dipole correction) then relaxed it for up to 12 steps, towards 0.12 eV/Å. Atoms tagged 0 stayed where the potentials put them, and those tagged 2 moved as one body. The undoped stacks' and crystalline oxides' values were calculated beforehand in the DFT code, with the same PAW files. A threshold shift is the vacuum step of a blank, which is the same stack with a layer of HfO₂, less this stack's.", "check_against_measurements": "This method missed its check: for six elements, differences between mean shifts were 0.32 V off, where 0.25 was allowed and predicting no change gives 0.44. That supports a large change's direction, and not its size. The other quantities are unchecked. No measured shift was compared for Lu. No measured shift was compared for Nb.", "limits": "There is no silicon channel, gate metal or fixed charge, and the layer was put at the interface by hand. The potentials have no explicit long-range electrostatics. PET-MAD's energies favour large dipoles more than r²SCAN's do, so it probably exaggerates differences between layers. The slab's free faces can set its gap. The melt's height is fixed by an assumed volume for each oxide, which the added thickness mostly repeats.", "note": "This is one small glass. Its step scatters from glass to glass by 0.6 to 1.2 V, depending on the layer, so only the mean of many is a prediction. A state's shares are as the DFT code divides it among the atoms, and another division would give other shares.", "zero_of_the_shifts": "The blank only adds HfO₂ to HfO₂, which should shift nothing, yet its vacuum step lies 0.26 ± 0.05 V from that of the stack with no layer, for an unknown cause. So the zero of these shifts is unsure by about that much, and those from the blank were mostly more negative than the measured ones. This layer's mean shift is negative from the blank and positive from the stack with no layer, so the calculation doesn't show which way it moves a threshold.", "threshold_shift_of_all_cells_V": {"mean": -0.088, "standard_error": 0.078, "cells": 126, "mean_from_the_stack_with_no_layer": 0.186}, "r2SCAN": {"vacuum_step_hafnia_less_silica_eV": -1.135, "slab_gap_eV": 3.401, "highest_filled_state_shares": {"Si": 0.02, "O": 0.92, "Hf": 0.0, "Nb": 0.0, "Lu": 0.05}, "lowest_empty_state_shares": {"Si": 0.01, "O": 0.3, "Hf": 0.03, "Nb": 0.65, "Lu": 0.0}, "threshold_shift_V": -0.283, "largest_force_left_eV_per_angstrom": 0.315, "dopants": {"Lu": {"effective_coordination_number": 5.33, "oxygen_bond_angstrom": 2.217, "share_of_its_oxygens_on_Si": 0.5, "share_of_its_oxygens_on_Hf": 0.54}, "Nb": {"effective_coordination_number": 4.34, "oxygen_bond_angstrom": 1.904, "share_of_its_oxygens_on_Si": 0.22, "share_of_its_oxygens_on_Hf": 0.56}}, "Si_O_Si_bridges": 40, "oxygens_on_one_Si": 16, "O_O_bonds": 0}, "structure_from_the_learned_potentials": {"cell_angstrom": [10.5, 10.5, 29.0], "elements": "Si O O Si Si Si Si O O Si Si O Si O O O O O O Si O O Si O O O O Si O Si O Si O O O O O O Si O O O Si O Si O Si Si O Si O Si Si O O Si O O O O O O O Si O Si O O O O O O O O O Hf Hf Hf O O O Hf O Hf O Hf O Hf Hf Hf O O O Hf O O Hf Hf O O Hf Hf O O O Hf O O Hf O O Hf O O O O O Hf Hf O O Hf O O Hf O O Hf Hf O O O O O O O O O O O Hf O O O O O Nb O O O Lu O Nb Lu Lu O O O Lu Lu O O O Lu O O", "tags": "0001100000110101011101100110010111110111010011111000110111100100101010101212122222122221221121121121212111221112112121221122122221112112112111221111111111111111111111", "positions_angstrom": [[0.76, 0.581, 5.958], [4.452, 4.374, 8.124], [8.65, 3.185, 6.847], [3.282, 6.515, 12.298], [9.027, 4.487, 10.6], [4.683, 7.5, 6.657], [5.706, 1.906, 6.05], [0.191, 9.733, 6.664], [2.17, 0.05, 5.305], [8.631, 1.666, 6.258], [6.992, 6.61, 10.799], [3.605, 7.154, 10.788], [9.533, 9.768, 7.807], [8.896, 2.254, 13.566], [4.379, 6.017, 6.044], [10.128, 3.968, 11.678], [1.183, 1.844, 6.883], [3.019, 1.575, 11.996], [7.701, 3.556, 10.955], [10.205, 2.601, 12.605], [5.341, 3.475, 5.786], [5.6, 10.046, 9.474], [3.475, 2.324, 15.911], [3.704, 10.429, 7.56], [3.813, 7.754, 8.013], [4.482, 9.87, 11.91], [8.519, 6.019, 10.994], [9.352, 4.511, 7.451], [2.787, 3.875, 6.147], [2.89, 10.441, 12.067], [4.206, 8.718, 5.667], [7.251, 5.276, 14.514], [10.226, 9.943, 9.261], [7.458, 8.519, 16.184], [9.791, 7.434, 14.66], [7.045, 10.444, 11.836], [7.197, 1.58, 5.508], [6.363, 8.057, 11.401], [3.177, 4.384, 9.129], [5.997, 5.423, 11.306], [8.646, 0.603, 7.5], [3.54, 3.92, 10.621], [1.56, 3.396, 7.094], [2.054, 3.38, 8.64], [2.88, 7.288, 9.3], [3.8, 5.093, 12.862], [0.735, 9.202, 10.313], [3.98, 2.44, 11.065], [1.462, 8.045, 9.41], [7.62, 7.162, 7.806], [9.89, 1.242, 5.265], [4.726, 0.668, 8.59], [5.884, 9.684, 11.034], [5.396, 2.662, 11.893], [8.622, 8.436, 7.803], [6.43, 3.964, 11.905], [6.928, 6.854, 9.221], [4.097, 1.6, 9.711], [2.901, 3.821, 15.791], [9.582, 4.357, 9.047], [0.354, 4.46, 6.815], [10.36, 8.861, 11.621], [4.675, 0.869, 5.33], [4.265, 4.461, 6.499], [10.343, 1.281, 11.72], [3.661, 10.243, 5.935], [2.431, 5.78, 9.002], [8.454, 5.859, 7.222], [2.079, 10.03, 10.745], [5.608, 1.663, 7.667], [3.615, 1.721, 14.402], [6.298, 7.531, 6.919], [8.073, 3.351, 17.282], [6.752, 1.824, 23.733], [5.163, 8.904, 20.106], [5.313, 1.823, 22.207], [6.728, 1.8, 17.726], [0.069, 5.318, 22.203], [6.426, 0.072, 21.92], [9.196, 5.317, 23.671], [3.9, 7.078, 21.728], [0.064, 1.822, 22.204], [5.877, 7.282, 18.226], [5.311, 8.824, 22.213], [3.898, 0.076, 21.725], [7.899, 0.071, 23.305], [9.158, 3.563, 21.72], [1.067, 8.748, 18.191], [7.902, 7.07, 23.306], [7.902, 3.568, 23.303], [4.895, 5.272, 20.053], [7.915, 1.96, 19.458], [3.94, 8.828, 23.685], [9.128, 7.079, 19.59], [9.71, 7.781, 17.656], [9.152, 7.073, 21.721], [4.082, 0.088, 19.629], [6.688, 9.059, 18.079], [1.5, 8.823, 23.732], [10.378, 1.943, 20.037], [2.649, 7.073, 23.31], [9.099, 3.75, 19.4], [6.435, 3.571, 21.912], [1.664, 6.399, 12.591], [7.879, 5.486, 18.992], [4.078, 3.401, 19.664], [1.185, 3.57, 21.912], [6.757, 5.319, 23.733], [9.116, 0.228, 19.523], [2.396, 1.388, 16.691], [5.679, 10.137, 14.521], [2.651, 3.57, 23.306], [0.063, 3.754, 18.099], [10.346, 2.039, 16.133], [1.178, 7.072, 21.919], [2.9, 9.194, 18.786], [1.176, 0.074, 21.919], [5.647, 1.483, 14.347], [2.647, 0.074, 23.309], [9.192, 8.822, 23.676], [0.251, 0.178, 18.268], [1.166, 2.079, 18.352], [3.942, 1.823, 23.682], [3.907, 3.569, 21.724], [2.233, 5.34, 17.222], [6.427, 7.073, 21.922], [1.505, 5.32, 23.732], [0.063, 8.823, 22.205], [5.318, 5.32, 22.208], [8.752, 4.67, 14.887], [1.724, 6.111, 15.407], [7.955, 8.842, 19.612], [9.148, 0.073, 21.718], [5.594, 3.443, 18.321], [5.431, 0.136, 18.039], [6.752, 8.822, 23.735], [2.698, 1.583, 19.581], [4.075, 5.774, 17.554], [1.499, 1.826, 23.734], [8.056, 0.133, 17.752], [6.114, 5.332, 17.823], [10.496, 8.714, 20.017], [3.945, 5.321, 23.677], [9.192, 1.817, 23.678], [7.327, 1.661, 15.565], [5.058, 2.139, 16.252], [8.832, 2.858, 15.543], [6.656, 4.035, 13.522], [7.08, 6.658, 13.747], [3.742, 7.632, 13.431], [2.068, 4.581, 13.919], [2.537, 3.735, 18.447], [9.312, 8.654, 15.843], [3.957, 7.188, 19.409], [1.429, 7.851, 14.154], [6.416, 5.271, 15.888], [9.62, 10.133, 14.565], [0.924, 2.774, 13.67], [1.115, 0.67, 14.981], [9.106, 10.341, 12.456], [10.183, 5.414, 20.128], [0.976, 9.114, 16.097], [5.196, 1.767, 20.149], [5.707, 8.232, 13.689], [2.128, 9.961, 13.422], [1.821, 6.845, 18.484]]}, "structure_after_r2SCAN": {"cell_angstrom": [10.5, 10.5, 29.0], "elements": "Si O O Si Si Si Si O O Si Si O Si O O O O O O Si O O Si O O O O Si O Si O Si O O O O O O Si O O O Si O Si O Si Si O Si O Si Si O O Si O O O O O O O Si O Si O O O O O O O O O Hf Hf Hf O O O Hf O Hf O Hf O Hf Hf Hf O O O Hf O O Hf Hf O O Hf Hf O O O Hf O O Hf O O Hf O O O O O Hf Hf O O Hf O O Hf O O Hf Hf O O O O O O O O O O O Hf O O O O O Nb O O O Lu O Nb Lu Lu O O O Lu Lu O O O Lu O O", "tags": "0001100000110101011101100110010111110111010011111000110111100100101010101212122222122221221121121121212111221112112121221122122221112112112111221111111111111111111111", "positions_angstrom": [[0.76, 0.581, 5.958], [4.452, 4.374, 8.124], [8.65, 3.185, 6.847], [3.613, 6.863, 12.278], [9.124, 4.698, 10.563], [4.683, 7.5, 6.657], [5.706, 1.906, 6.05], [0.191, 9.733, 6.664], [2.17, 0.05, 5.305], [8.631, 1.666, 6.258], [7.113, 6.821, 10.858], [3.863, 7.347, 10.701], [9.533, 9.768, 7.807], [9.077, 2.537, 13.304], [4.379, 6.017, 6.044], [10.325, 4.303, 11.592], [1.183, 1.844, 6.883], [3.086, 1.728, 11.934], [7.836, 3.747, 10.971], [10.41, 2.857, 12.37], [5.341, 3.475, 5.786], [5.622, 10.01, 9.317], [3.674, 2.875, 15.663], [3.704, 10.429, 7.56], [3.813, 7.754, 8.013], [4.624, 10.12, 11.708], [8.664, 6.228, 10.914], [9.352, 4.511, 7.451], [2.787, 3.875, 6.147], [3.064, 10.595, 11.9], [4.206, 8.718, 5.667], [7.547, 5.631, 14.195], [10.231, 9.929, 9.278], [7.426, 9.118, 15.824], [9.623, 7.998, 14.488], [7.25, 10.736, 11.358], [7.197, 1.58, 5.508], [6.544, 8.308, 11.352], [3.173, 4.414, 9.125], [6.085, 5.599, 11.243], [8.646, 0.603, 7.5], [3.615, 4.003, 10.608], [1.56, 3.396, 7.094], [2.054, 3.38, 8.64], [2.959, 7.334, 9.337], [3.878, 5.354, 12.793], [0.851, 9.308, 10.305], [4.1, 2.551, 11.038], [1.531, 8.082, 9.489], [7.62, 7.162, 7.806], [9.89, 1.242, 5.265], [4.726, 0.668, 8.59], [6.022, 9.839, 10.886], [5.512, 2.849, 11.9], [8.622, 8.436, 7.803], [6.534, 4.177, 11.834], [6.973, 6.929, 9.246], [4.229, 1.666, 9.721], [2.923, 4.284, 15.458], [9.582, 4.357, 9.047], [0.354, 4.46, 6.815], [10.568, 9.099, 11.723], [4.675, 0.869, 5.33], [4.265, 4.461, 6.499], [10.48, 1.602, 11.395], [3.661, 10.243, 5.935], [2.456, 5.825, 9.1], [8.454, 5.859, 7.222], [2.192, 10.194, 10.605], [5.608, 1.663, 7.667], [3.799, 2.052, 14.258], [6.298, 7.531, 6.919], [8.445, 3.86, 16.964], [6.988, 2.515, 23.328], [5.394, 9.6, 19.669], [5.55, 2.514, 21.802], [6.934, 2.444, 17.448], [0.305, 6.01, 21.798], [6.662, 0.763, 21.516], [9.433, 6.008, 23.266], [4.136, 7.77, 21.323], [0.3, 2.514, 21.8], [5.89, 7.996, 17.729], [5.547, 9.516, 21.808], [4.134, 0.767, 21.32], [8.135, 0.763, 22.9], [9.394, 4.254, 21.315], [1.255, 9.355, 17.823], [8.138, 7.762, 22.901], [8.139, 4.259, 22.898], [5.149, 5.978, 19.649], [8.152, 2.568, 19.118], [4.177, 9.519, 23.28], [9.277, 7.722, 19.24], [9.802, 8.465, 17.354], [9.388, 7.764, 21.316], [4.217, 0.781, 19.231], [6.771, 9.727, 17.919], [1.736, 9.514, 23.328], [10.586, 2.67, 19.605], [2.885, 7.764, 22.905], [9.362, 4.417, 18.948], [6.671, 4.262, 21.507], [1.965, 6.931, 12.437], [8.06, 6.17, 18.563], [4.36, 4.099, 19.271], [1.422, 4.262, 21.507], [6.994, 6.01, 23.328], [9.355, 0.84, 19.153], [2.694, 1.877, 16.51], [6.103, 10.697, 13.969], [2.887, 4.262, 22.902], [0.43, 4.522, 17.666], [10.648, 2.492, 15.902], [1.414, 7.764, 21.514], [3.082, 9.82, 18.425], [1.412, 0.765, 21.514], [5.856, 2.039, 14.09], [2.883, 0.765, 22.904], [9.429, 9.514, 23.271], [0.499, 0.796, 17.954], [1.412, 2.719, 18.004], [4.178, 2.514, 23.277], [4.143, 4.26, 21.319], [2.243, 5.868, 16.89], [6.663, 7.765, 21.517], [1.741, 6.011, 23.328], [0.299, 9.515, 21.8], [5.554, 6.011, 21.804], [9.038, 5.022, 14.52], [1.597, 6.55, 15.119], [8.116, 9.465, 19.362], [9.384, 0.765, 21.314], [5.933, 4.152, 17.993], [5.592, 0.824, 17.658], [6.989, 9.513, 23.331], [2.863, 2.236, 19.323], [4.172, 6.307, 17.186], [1.736, 2.517, 23.329], [8.253, 0.653, 17.426], [6.24, 6.054, 17.45], [10.683, 9.374, 19.644], [4.182, 6.013, 23.273], [9.428, 2.509, 23.273], [7.513, 2.171, 15.362], [5.264, 2.874, 15.965], [9.114, 3.224, 15.244], [6.794, 4.272, 13.458], [7.4, 6.871, 13.208], [4.31, 7.885, 13.328], [2.009, 5.017, 13.63], [2.845, 4.269, 18.044], [9.308, 9.32, 15.625], [4.065, 7.826, 18.99], [1.181, 8.308, 13.803], [6.753, 5.983, 15.548], [9.811, 10.655, 14.315], [1.118, 3.007, 13.437], [1.503, 1.096, 14.743], [9.183, 10.731, 12.202], [10.375, 6.07, 19.719], [1.121, 9.618, 15.786], [5.423, 2.428, 19.722], [6.161, 8.54, 13.899], [2.333, 10.148, 13.274], [1.968, 7.447, 18.122]]}, "run_times": ["melt and quench of 2 cells with the learned potential PET-MAD, 64 runs (166 atoms): 3,004 to 6,030 s each on 4 vCPUs (AMD EPYC).", "r²SCAN relaxation, 127 runs (166 atoms): 113 to 1,209 s each on 16 vCPUs (AMD EPYC, Intel Xeon).", "HSE06 single point, 4 runs (166 atoms): 428 to 587 s each on 16 vCPUs (AMD EPYC)."]}